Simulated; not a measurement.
{"formula": "Y2CoRuO6", "space_group": "P2_1/c", "property": "electric field gradients and quadrupole couplings", "method": {"name": "r²SCAN+U (U = 2.3 eV on Co)", "program": "dft", "known_error": "In our tests on 74 crystals, none a known magnet or with a U, 83 quadrupole couplings lay typically 10% from the measured ones, but small ones can be far off, and in four salts with nearly degenerate d orbitals Fe's Mössbauer splittings were mostly 1.6 to 3 times too large."}, "notes": ["The gradients are for atoms at rest. Vzz is the tensor's principal value of largest size. A coupling is the size of eQVzz/h, for the isotope's tabulated quadrupole moment Q (Stone, IAEA, INDC(NDS)-0833, 2021). A site's number counts its element's sites in the structure's order.", "The gradients are those of the magnetic state, whose order, uneven filling of the orbitals or slight distortion can give a site a gradient or an asymmetry that the structure's symmetry forbids. Where it makes a site's atoms differ, the largest is given. An NQR line leaves out the hyperfine field of that order, which would split it.", "The remaining notes are on the crystal's structure and ground state.", "r²SCAN+U can choose the wrong magnetic order, or give one to a crystal that really has none."], "caution": "The crystal's structure or ground state is in some doubt; see the notes after the results.", "values": {"sites": {"Y": {"Vzz_1e21_V_per_m2": -7.42, "asymmetry": 0.23}, "Co": {"Vzz_1e21_V_per_m2": 10.2, "asymmetry": 0.49, "Vzz_axis": "at 61° to its shortest bond (to O)", "isotope": "59Co", "quadrupole_coupling_size_MHz": 103, "highest_NQR_line_MHz": 21.6}, "Ru": {"Vzz_1e21_V_per_m2": 13.1, "asymmetry": 0.31, "isotope": "101Ru", "quadrupole_coupling_size_MHz": 146, "highest_NQR_line_MHz": 43.0}, "O1": {"Vzz_1e21_V_per_m2": 7.17, "asymmetry": 0.55, "isotope": "17O", "quadrupole_coupling_size_MHz": 4.44, "highest_NQR_line_MHz": 1.26}, "O2": {"Vzz_1e21_V_per_m2": 7.71, "asymmetry": 0.12, "isotope": "17O", "quadrupole_coupling_size_MHz": 4.77, "highest_NQR_line_MHz": 1.43}, "O3": {"Vzz_1e21_V_per_m2": 5.44, "asymmetry": 0.41, "isotope": "17O", "quadrupole_coupling_size_MHz": 3.37, "highest_NQR_line_MHz": 0.98}}}, "structure": {"cell": {"a": 5.257, "b": 5.765, "c": 9.191, "beta": 124.85}, "sites": [["Y", "4e", 0.2187, 0.0792, 0.7481], ["Co", "2a", 0, 0, 0], ["Ru", "2d", 0.5, 0, 0.5], ["O", "4e", 0.1284, 0.1896, 0.4423], ["O", "4e", 0.2594, 0.6954, 0.438], ["O", "4e", 0.3815, 0.0452, 0.2587]], "relaxed_in": "r²SCAN+U (U = 2.3 eV on Co)", "starting_structure": "a guess, made by putting other elements into another crystal's structure, and relaxing or resizing it with learned potentials"}, "ground_state": {"method": "r²SCAN+U", "program": "dft", "energy_above_hull_meV_per_atom": 9, "magnetic_order": "antiferromagnetic"}, "notes_on_the_results": {"notes": ["By Löwdin's projections, Co's d orbitals hold 7.23 electrons, and dxy + dx²−y² − (dxz + dyz)/2 − dz² is +0.38, with z along the axis of Vzz. These counts move charge from anions to cations, so they compare only between sites with like neighbours, and to about 0.03 electron. A positive imbalance makes Vzz more positive, but uneven p orbitals, which aren't counted, often outweigh it.", "The remaining notes are on the crystal's structure and ground state.", "The electrons with a U may settle in several states, and this is the lowest that a search found in this cell.", "The crystal has moments on Ru, which has no U, and in our tests on such compounds the gap in r²SCAN+U was typically a third of HSE06's.", "The ground state leaves out spin–orbit coupling, which is strong on Ru, and can change or remove the moments, and with them the order and any gap."]}, "run_times": {"this_property": ["r²SCAN+U single point with electric field gradients (20 atoms, 180 k-points, spin-polarised): 63 s on 16 vCPUs (AMD EPYC).", "r²SCAN+U single point (20 atoms, 180 k-points, spin-polarised): 77 s on 16 vCPUs (AMD EPYC).", "Together these used 37 vCPU-minutes."]}}